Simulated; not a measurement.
{"material": "amorphous Si₇₇Al₁₄Mg₉ oxide", "family": "silicate glasses and oxynitrides", "design": {"base": "Si", "second": "Al", "second_percent": 14, "third": "Mg", "third_percent": 9, "fourth": null, "fourth_percent": 0, "nitrogen": 0}, "nominal_atomic_percent": {"Al": 4.93, "Mg": 3.17, "O": 64.79, "Si": 27.11}, "method": "One cell of this glass, which learned potentials quenched from the melt and DFT then relaxed. One cell's values scatter about the glass's. Springs kept the hot anions from pairing. So fast a quench leaves more disorder than a real glass has, and the composition may really crystallise or unmix. VASP then calculated the cells in r²SCAN+rVV10 at one k-point, without spin. A cell counts as relaxed if no force is over 0.15 eV/Å. A learned potential proposes how the ions follow a strain or a field, and directions in which it slides are pinned. That can leave one cell's modulus a fifth too high. The moduli are Voigt's averages, an upper bound. Neighbours are counted within 1.32 times the cation's usual distance to its three nearest anions, and their means are over the cations. The mean bond length averages each kind of bond's median. The formation energy is from the elements' crystals and molecules, whose runs had their own cutoff and k-meshes, with no correction. The electrons' responses are plain r²SCAN's. The spectrum is of independent electrons on a finer mesh, with the empty bands raised by HSE06's shift. Tauc's line is fitted where α is 30,000 to 200,000 per cm, and no gap is given where it ends well below the cells' lowest transitions. The index is at 633 nm, from ε∞ in a finite field, with that spectrum's dispersion.", "check_against_measurements": {"summary": "Against measurements on dense films and bulk glasses of oxides and oxynitrides, this method's mean error, and its root-mean-square error in a change, were: density 1% low and 5% (45 cases); Young's modulus 18% low and 21% (29 cases); index 1% high and 3% (34 cases); dielectric constant κ 3% low and 37% (76 cases); Tauc gap 13% low and 23% (31 cases, and 1 with no value). Over amorphous materials of all sorts, they were 1% high and 2% for 50 bond lengths, and 1% high and 13% for 53 coordination numbers. No formation energy or thermal conductivity was compared.", "properties": {"density": {"bar": "met", "least_change_taken_as_resolved": "12%"}, "Young's modulus": {"bar": "missed, with an error in a change of 21% (23% among films), against a bar of 11% and 64% for predicting no change", "least_change_taken_as_resolved": "26%"}, "refractive index": {"bar": "missed, with an error in a change of 4.1% among films, against a bar of 3.5% and 19% for predicting no change", "least_change_taken_as_resolved": "7%"}, "dielectric constant κ": {"bar": "missed, with an error in a change of 37% (45% among films), against a bar of 15% and 90% for predicting no change", "least_change_taken_as_resolved": "57%"}, "Tauc gap": {"bar": "missed, with an error in a change of 23%, against a bar of 9% and 39% for predicting no change", "least_change_taken_as_resolved": "26%"}, "mean bond length": {"bar": "missed, with an error in a change of 2.7% among films, against a bar of 2% and 22% for predicting no change", "least_change_taken_as_resolved": "4%"}, "mean coordination number": {"bar": "missed, with an error in a change of 13% (15% among films), against a bar of 10% and 69% for predicting no change", "least_change_taken_as_resolved": "17%"}}}, "atoms_in_the_cell": {"Al": 6, "Mg": 3, "O": 66, "Si": 27}, "density_g_per_cm3": 2.304, "youngs_modulus_gpa": 70.147, "mean_coordination": 4.083, "mean_bond_length_angstrom": 1.679, "formation_energy_ev_per_atom": -3.011, "static_dielectric_constant": 4.493, "refractive_index": 1.489, "tauc_gap_ev": 6.852, "bulk_modulus_gpa": 38.532, "shear_modulus_gpa": 29.311, "electronic_dielectric_constant": 2.193, "hse06_gap_between_levels_at_gamma_ev": 5.787, "failures": [], "structure_from_the_learned_potential": {"cubic_cell_side_angstrom": 11.427, "positions_angstrom": {"Al": [[0.562, 10.14, 9.531], [5.161, 6.868, 10.127], [4.897, 5.748, 1.855], [9.314, 8.186, 1.408], [3.679, 9.522, 8.705], [11.281, 10.597, 0.888]], "Mg": [[4.603, 10.219, 4.453], [11.378, 1.792, 10.687], [11.269, 7.738, 10.898]], "O": [[7.602, 6.884, 4.478], [11.316, 11.235, 10.674], [9.126, 9.994, 7.688], [10.257, 4.613, 1.528], [5.082, 0.208, 5.514], [5.311, 6.95, 3.006], [5.595, 4.25, 2.342], [4.05, 10.736, 2.497], [9.327, 7.265, 11.294], [0.997, 3.941, 2.972], [4.363, 6.194, 0.192], [4.3, 2.516, 6.517], [10.203, 1.31, 3.681], [4.46, 1.897, 10.08], [7.621, 3.196, 9.117], [8.834, 5.406, 9.553], [3.243, 6.047, 6.849], [11.372, 11.324, 8.011], [5.316, 7.209, 5.68], [1.182, 4.472, 0.438], [3.37, 4.143, 10.768], [7.901, 9.083, 1.879], [1.829, 1.88, 10.578], [3.883, 8.626, 7.254], [1.932, 6.697, 11.204], [2.364, 5.623, 4.441], [9.611, 7.156, 2.731], [9.989, 3.042, 10.332], [11.278, 2.251, 1.353], [4.645, 10.814, 9.165], [8.559, 10.533, 4.063], [6.261, 9.114, 4.061], [10.116, 7.714, 6.818], [10.922, 8.723, 9.135], [3.067, 5.28, 1.952], [1.333, 10.204, 5.982], [10.052, 0.236, 5.898], [6.762, 0.782, 9.479], [8.991, 1.166, 8.154], [8.697, 2.488, 1.943], [0.404, 7.939, 4.858], [2.072, 10.358, 8.467], [5.191, 6.633, 8.409], [2.762, 3.159, 8.508], [6.78, 6.925, 10.685], [3.887, 8.291, 10.102], [1.986, 3.738, 6.152], [3.045, 8.669, 1.271], [7.97, 4.255, 0.223], [1.444, 10.819, 1.628], [6.749, 1.794, 6.951], [8.429, 7.837, 8.874], [5.898, 2.529, 4.472], [2.036, 1.185, 6.857], [9.893, 0.062, 1.481], [6.53, 11.222, 2.599], [4.908, 1.768, 2.098], [3.516, 3.33, 3.646], [1.475, 9.055, 10.623], [2.332, 9.452, 3.751], [9.977, 5.901, 4.905], [11.172, 10.285, 3.924], [10.842, 8.925, 0.983], [8.222, 4.906, 2.958], [5.349, 11.386, 0.198], [0.642, 5.952, 6.48]], "Si": [[8.87, 6.191, 3.733], [5.53, 1.689, 5.854], [6.114, 7.438, 4.295], [0.918, 9.433, 4.618], [9.79, 11.425, 7.444], [2.797, 2.636, 7.013], [9.649, 8.528, 8.124], [2.465, 4.49, 3.309], [8.273, 6.812, 10.128], [9.971, 1.518, 2.095], [7.478, 1.759, 8.404], [5.056, 2.991, 3.163], [8.674, 3.896, 10.163], [1.414, 11.205, 7.219], [2.656, 5.248, 0.271], [3.045, 2.705, 10.045], [2.067, 5.348, 6.024], [4.449, 7.115, 7.07], [10.963, 6.867, 5.744], [5.237, 0.25, 1.763], [7.399, 9.954, 3.097], [9.959, 11.289, 4.344], [0.23, 3.847, 1.547], [5.282, 0.517, 10.075], [8.711, 4.087, 1.648], [2.622, 9.951, 2.189], [2.668, 8.176, 11.207]]}}, "structure_relaxed_by_dft": {"cubic_cell_side_angstrom": 11.388, "positions_angstrom": {"Al": [[0.561, 10.109, 9.499], [5.147, 6.856, 10.091], [4.884, 5.736, 1.83], [9.302, 8.152, 1.413], [3.674, 9.492, 8.667], [11.245, 10.561, 0.889]], "Mg": [[4.536, 10.16, 4.473], [11.346, 1.783, 10.633], [11.254, 7.698, 10.867]], "O": [[7.592, 6.894, 4.462], [11.268, 11.198, 10.64], [9.082, 9.983, 7.669], [10.206, 4.585, 1.529], [5.048, 0.209, 5.49], [5.304, 6.933, 2.975], [5.587, 4.242, 2.315], [4.047, 10.7, 2.503], [9.307, 7.244, 11.259], [0.991, 3.913, 2.956], [4.333, 6.185, 0.179], [4.29, 2.522, 6.505], [10.156, 1.313, 3.658], [4.469, 1.897, 10.021], [7.577, 3.2, 9.09], [8.814, 5.398, 9.513], [3.234, 6.012, 6.84], [11.339, 11.288, 7.992], [5.288, 7.173, 5.643], [1.166, 4.464, 0.428], [3.367, 4.123, 10.734], [7.876, 9.019, 1.892], [1.841, 1.852, 10.579], [3.866, 8.598, 7.213], [1.918, 6.681, 11.158], [2.331, 5.624, 4.428], [9.608, 7.107, 2.72], [9.956, 3.039, 10.307], [11.224, 2.228, 1.332], [4.649, 10.78, 9.109], [8.528, 10.487, 4.07], [6.22, 9.1, 4.047], [10.061, 7.705, 6.786], [10.888, 8.696, 9.1], [3.056, 5.268, 1.944], [1.326, 10.139, 5.971], [10.042, 0.24, 5.876], [6.776, 0.77, 9.467], [8.982, 1.197, 8.123], [8.636, 2.467, 1.92], [0.398, 7.891, 4.832], [2.071, 10.325, 8.443], [5.193, 6.613, 8.378], [2.714, 3.133, 8.485], [6.756, 6.894, 10.673], [3.89, 8.273, 10.061], [1.965, 3.723, 6.123], [3.05, 8.64, 1.27], [7.922, 4.256, 0.217], [1.445, 10.795, 1.624], [6.727, 1.777, 6.933], [8.38, 7.826, 8.85], [5.891, 2.525, 4.457], [2.031, 1.172, 6.802], [9.836, 0.037, 1.477], [6.539, 11.202, 2.568], [4.881, 1.767, 2.086], [3.514, 3.338, 3.649], [1.48, 9.037, 10.589], [2.335, 9.406, 3.744], [9.941, 5.854, 4.905], [11.142, 10.248, 3.901], [10.831, 8.886, 0.995], [8.178, 4.882, 2.964], [5.312, 11.336, 0.194], [0.634, 5.941, 6.499]], "Si": [[8.847, 6.163, 3.729], [5.511, 1.687, 5.834], [6.098, 7.425, 4.271], [0.915, 9.383, 4.601], [9.764, 0.016, 7.419], [2.78, 2.627, 6.983], [9.603, 8.513, 8.097], [2.448, 4.484, 3.301], [8.246, 6.795, 10.102], [9.913, 1.501, 2.07], [7.46, 1.759, 8.381], [5.046, 2.987, 3.149], [8.64, 3.893, 10.127], [1.412, 11.161, 7.19], [2.645, 5.233, 0.264], [3.043, 2.684, 10.015], [2.049, 5.334, 6.013], [4.439, 7.085, 7.039], [10.916, 6.835, 5.737], [5.224, 0.251, 1.759], [7.37, 9.92, 3.09], [9.928, 11.252, 4.325], [0.219, 3.823, 1.532], [5.283, 0.511, 10.037], [8.656, 4.07, 1.645], [2.622, 9.922, 2.183], [2.672, 8.152, 11.167]]}}, "run_times": ["melt and quench on the learned potential PET-MAD-S 1.6 (with VASP's single points, to correct its pressure), 6 runs (97 to 102 atoms): 5,242 to 6,284 s each on 4 vCPUs (AMD EPYC).", "r²SCAN+rVV10 relaxation in VASP, 6 runs (97 to 102 atoms): 284 to 749 s each on 16 vCPUs (AMD EPYC).", "r²SCAN response to a field in VASP, 4 runs (97 to 102 atoms): 916 to 1,672 s each on 16 vCPUs (AMD EPYC).", "r²SCAN+rVV10 force constants in VASP, 4 runs (97 to 102 atoms): 480 to 883 s each on 16 vCPUs (AMD EPYC).", "r²SCAN+rVV10 elastic constants in VASP, 6 runs (97 to 102 atoms): 467 to 1,042 s each on 16 vCPUs (AMD EPYC, Intel Xeon).", "HSE06 levels in VASP, 4 runs (97 to 102 atoms): 107 to 181 s each on 16 vCPUs (AMD EPYC, Intel Xeon).", "r²SCAN optical spectrum in VASP, 4 runs (97 to 102 atoms): 346 to 721 s each on 16 vCPUs (AMD EPYC, Intel Xeon).", "r²SCAN response to a field in VASP (again, by damped steps, as the Born charges had missed their sum rule), 2 runs (99 to 102 atoms): 2,474 to 2,705 s each on 16 vCPUs (AMD EPYC)."]}